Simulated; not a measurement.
{"title": "SiHCl(g) → SiHCl*, at the two atoms of the upper terrace's last dimer (bare Si and bare Si) on Si(001)-2×1 with rebonded SB steps", "sort": "addition to dangling bonds", "process": "epitaxy on Si from the vapour, or its doping, pretreatment or contamination", "equation": "SiHCl(g) → SiHCl*", "surface": "Si(001)-2×1 with rebonded SB steps: a strip of the top layer, three dimers long, that repeats every eight surface spacings. The steps cross its dimer rows, and the lower terrace's first atoms are bonded to their edges. It is clean. The site is the two atoms of the upper terrace's last dimer (Si and Si), which are bare. In the equation, * marks a group on the surface.", "molecules": ["chlorosilylene"], "series": [{"series": "addition to dangling bonds, as the reaction changes (crystal: Si; face: (001)-2×1 with rebonded SB steps; cover of the other sites: none; at the two atoms of the upper terrace's last dimer (bare Si and bare Si))", "what_changes": "the reaction", "here": "SiHCl(g) → SiHCl*"}, {"series": "addition to dangling bonds, as the site changes (reaction: SiHCl(g) → SiHCl*; crystal: Si; face: (001)-2×1 with rebonded SB steps; cover of the other sites: none)", "what_changes": "the site", "here": "at the two atoms of the upper terrace's last dimer (bare Si and bare Si)"}, {"series": "addition to dangling bonds, as the cover of the other sites changes (reaction: SiHCl(g) → SiHCl*; crystal: Si; face: (001)-2×1 with rebonded SB steps; at the two atoms of the upper terrace's last dimer (bare Si and bare Si))", "what_changes": "the cover of the other sites", "here": "none"}], "method": {"slab": "The slab has 7 atomic layers, and was built at the bulk's r²SCAN+rVV10 lattice constants. Its lowest two layers are held, as is the underside's ending of H. The top's reconstruction and cover were chosen, and weren't tested against others. For this record DFT relaxed all but the 128 held atoms of the slab's 268 (Si₂₀₄H₆₄), in a periodic cell of 15.37 by 30.75 Å at 90° (4.73 nm²) that is 27.5 Å high.", "dft": "Plane-wave PAW DFT in our DFT code, with a cutoff of 510 eV (around which the plane waves fade out), the single k-point (0.25, 0.25), Gaussian smearing of 0.02 eV and a dipole correction. Each gas is one molecule in a box, at the same cutoff. Structures were converged on r²SCAN+rVV10's own forces, to 0.03 eV/Å unless a doubt says otherwise, by our optimiser, in which a learned potential only chooses the next point. Each energy is then a single point with a search for lower electronic states, magnetic ones included. The values in HSE06-D3(BJ), rev-vdW-DF2 and RPBE are such single points on r²SCAN+rVV10's structures, and not those methods' own minima or saddles. RPBE has no dispersion term, so can put a state that dispersion binds, as it does a large adsorbed molecule, far too high.", "search": "Paths were searched with the potential PET-MAD (PET-MAD-S 1.6, learned from r²SCAN without spin), with D3(BJ) added. From 1 choice of reacting atoms it relaxed 80 poses with the bonds half made, tried to climb from 3 of them to saddles, and drove the bonds from 10 other starts, and found 9 paths, repeats included. One of the lowest paths was then tried in DFT. A lower path, or another reaction altogether, may exist. Any barrier between the gas and the path's start wasn't searched for in DFT.", "zero_point_terms": "They are harmonic, from the vibrations of 10 atoms at and around the reacting bonds, with all the others held. Each is for r²SCAN+rVV10's own states, and needn't suit a method whose value is between others."}, "known_errors": ["This sort of step missed our check against measurements. Against the measured activation energy of acetylene's sticking on Si(001), with zero-point terms added and the lowest of our mechanisms, r²SCAN+rVV10 was 0.50 eV too low (311% of its size). On the same structures the error was 0.48 eV (302%) in HSE06-D3(BJ), 0.41 eV (255%) in rev-vdW-DF2, 0.01 eV (6%) in RPBE. An apparent activation energy of sticking is only a rough measure of the saddle's energy from the gas.", "In 94 random steps of this kind, a second search with two to four times the tries found a path more than 0.1 eV lower, or one with no barrier, in 6, where barriers averaged 1.0 eV. Six slower ones hadn't ended, and neither search can find a mechanism that wasn't among its routes.", "On our structures, mostly of non-metals, VASP's single points repeated 133 of r²SCAN+rVV10's barriers to 0.008 eV on average (1% of their mean size), and 159 reaction energies to 0.012 eV (1%). A finer k-mesh moved such values by under 0.01 eV on average (under 1%), and by 0.17 eV at most.", "Energies are electronic ones, extrapolated to no smearing, with no zero-point, thermal or entropy terms and no spin–orbit coupling. They hold for this slab and coverage, and the slab's size wasn't varied for this case."], "doubts": ["Some of these results are doubtful; see the notes after them."], "reacting_bonds": {"site_and_mechanism": "the Si atom bridges the two sites", "bonds_to_form": ["Si269–Si3", "Si269–Si4"]}, "outcome": "No barrier was found along this path. DFT followed it downhill to the reacted state. It starts 0.12 eV below the reactants apart, with the gas's nearest atom 4.0 Å from one of the surface's.", "values": [{"quantity": "barrier from the path's start to its end", "definition": "No saddle was found, in r²SCAN+rVV10. The other methods didn't test that.", "eV": {"r²SCAN+rVV10": 0.0}}, {"quantity": "reaction energy", "definition": "The energy of the path's end less that of the reactants apart. It's negative where the step releases energy. The product is the minimum in which this path ends, and may not be the lowest.", "eV": {"r²SCAN+rVV10": -3.23, "HSE06-D3(BJ)": -3.23, "rev-vdW-DF2": -2.79, "RPBE": -2.49}, "agreement": "The slab's 3 methods with dispersion agree on the sign, and span 0.44 eV, or 14% of r²SCAN+rVV10's value. RPBE, without dispersion, has the same sign as r²SCAN+rVV10.", "zero_point_term_to_add_eV": {"r²SCAN+rVV10": 0.11}}], "notes": ["HSE06-D3(BJ)'s values are less sure, since the program warned of the surface before the step and the path's end (dispersion reference change)."], "states": {"about": "All of these are r²SCAN+rVV10's, unless a key names another method. An atom's number is its place in the cell, and a bonded neighbour is any atom within about 1.3 times the sum of the covalent radii, which at a saddle can be a mere contact. Energies count from the surface before the step, with any arriving gas far away. Stiff vibrations are the harmonic ones above 1300 cm⁻¹, of the atoms around the reacting bonds alone. Bader's charges are left out where their basins were doubtful, and on a slab with covalent bonds between like atoms, where their signs can mislead. Löwdin's are on another scale, and are too positive by the electrons that their orbitals miss, as their mean shows. A slab's gap and edges are those of the whole thin slab at its k-points, surface states and underside included, so they aren't the material's own. Those points omit Γ, so they can overstate even the slab's gap, and serve only to compare states. Where a molecule has no bound empty level, its LUMO is a state of its box. The dipole is the whole cell's, and is positive where its positive end is on top.", "in_order": [{"state": "the surface before the step", "is": "a minimum", "bonded_neighbours_Å": {"Si3": "Si4 2.31, Si27 2.44, Si31 2.46", "Si4": "Si3 2.31, Si28 2.35, Si32 2.43, Si59 2.86"}, "loewdin_charges_e": {"Si3": -0.09, "Si4": 0.18, "mean of all atoms": 0.04}, "gap_eV": {"r²SCAN+rVV10": 0.39, "HSE06-D3(BJ)": 0.65}, "band_edges_from_the_vacuum_eV": {"r²SCAN+rVV10": {"highest_filled": -5.05, "lowest_empty": -4.66}, "HSE06-D3(BJ)": {"highest_filled": -5.15, "lowest_empty": -4.49}}, "dipole_e_Å": -0.39}, {"state": "the arriving gas", "is": "a molecule of SiHCl", "stiff_vibrations_per_cm": [2000], "bonded_neighbours_Å": {"Si269": "H271 1.53, Cl270 2.08"}, "loewdin_charges_e": {"Si269": 0.46, "mean of all atoms": 0.06}, "homo_lumo_gap_eV": {"r²SCAN+rVV10": 2.43, "HSE06-D3(BJ)": 3.25}}, {"state": "the path's start", "is": "no minimum, but the point from which DFT's free relaxation began, as the potential's search placed it", "energy_eV": -0.12, "lengths_Å": {"Si269–Si3": 4.53, "Si269–Si4": 4.02}, "other_bonds_since_the_reactants": "Si4–Si59 parted"}, {"state": "the path's end", "is": "a minimum", "energy_eV": -3.23, "lengths_Å": {"Si269–Si3": 2.33, "Si269–Si4": 2.32}, "stiff_vibrations_per_cm": [2196], "bonded_neighbours_Å": {"Si3": "Si269 2.33, Si27 2.42, Si4 2.44, Si31 2.44", "Si4": "Si269 2.32, Si28 2.42, Si32 2.43, Si3 2.44", "Si269": "H271 1.48, Cl270 2.06, Si4 2.32, Si3 2.33"}, "loewdin_charges_e": {"Si3": -0.03, "Si4": -0.01, "Si269": 0.56, "mean of all atoms": 0.04}, "gap_eV": {"r²SCAN+rVV10": 0.4, "HSE06-D3(BJ)": 0.68}, "dipole_e_Å": -0.38}]}, "structures": {"about": "Positions in Å of the reacting groups and the atoms that hold them, with the vacuum along +z. The slab is periodic in its plane, so two bonded atoms may be printed a cell apart. The minima and saddles are r²SCAN+rVV10's.", "the path's start": "Si3 8.66 15.02 14.50; Si4 10.89 14.98 15.05; Si27 7.71 13.04 13.58; Si28 11.47 13.07 13.63; Si31 7.78 17.19 13.81; Si32 11.43 17.05 13.87; Si269 9.72 15.27 18.89; Cl270 10.78 14.03 20.20; H271 10.60 16.50 19.16", "the path's end": "Si3 8.39 15.04 14.82; Si4 10.83 14.99 14.80; Si27 7.75 13.10 13.52; Si28 11.45 12.99 13.58; Si31 7.78 17.18 13.82; Si32 11.44 17.13 13.83; Si269 9.64 14.97 16.79; Cl270 9.62 13.21 17.86; H271 9.64 16.12 17.73"}, "notes_on_the_results": {"doubts": ["Each slab's structure was made without spin, and wasn't made again where a single point found a lower state, to keep the steps buckled. "]}, "run_times": ["relaxations with the learned potential PET-MAD and D3(BJ) (268 atoms): 100 s on 8 vCPUs (AMD EPYC).", "r²SCAN+rVV10 relaxation in our DFT code, with the learned potential PET-MAD choosing the steps, 3 runs (268 atoms): 184 to 571 s each on 16 vCPUs (AMD EPYC).", "a run of our DFT code that needed more memory, 7 runs (268 to 271 atoms): 123 to 694 s each on 16 vCPUs (AMD EPYC, Intel Xeon).", "r²SCAN+rVV10 single point in our DFT code, with a search for lower electronic states, 5 runs (268 to 271 atoms): 378 to 3,072 s each on 32 vCPUs (AMD EPYC, Intel Xeon).", "search for the step's paths with the learned potential PET-MAD and D3(BJ) (271 atoms): 1,321 s on 16 vCPUs (Intel Xeon).", "r²SCAN+rVV10 relaxation of a molecule in our DFT code, with the learned potential PET-MAD choosing the steps (3 atoms): 22 s on 8 vCPUs (Intel Xeon).", "r²SCAN+rVV10 single point of a molecule in our DFT code, with a search for lower electronic states (3 atoms): 26 s on 8 vCPUs (AMD EPYC).", "r²SCAN+rVV10 search for saddles and their ends in our DFT code, with the learned potential PET-MAD choosing the steps (271 atoms): 1,567 s on 16 vCPUs (Intel Xeon).", "rev-vdW-DF2 single point of a molecule in our DFT code, with a search for lower electronic states (3 atoms): 26 s on 8 vCPUs (AMD EPYC).", "RPBE single point of a molecule in our DFT code, with a search for lower electronic states (3 atoms): 14 s on 8 vCPUs (AMD EPYC).", "HSE06-D3(BJ) single point of a molecule in our DFT code, with a search for lower electronic states (3 atoms): 21 s on 8 vCPUs (AMD EPYC).", "rev-vdW-DF2 single point in our DFT code, with a search for lower electronic states, 2 runs (268 to 271 atoms): 304 to 577 s each on 32 vCPUs (AMD EPYC, AMD EPYC 9755).", "RPBE single point in our DFT code, with a search for lower electronic states, 2 runs (268 to 271 atoms): 730 to 1,038 s each on 16 vCPUs (AMD EPYC, Intel Xeon).", "HSE06-D3(BJ) single point in our DFT code, with a search for lower electronic states (268 atoms): 69 s on one H200.", "HSE06-D3(BJ) single point in our DFT code, with a search for lower electronic states (271 atoms): 3,317 s on 32 vCPUs (AMD EPYC 9755).", "r²SCAN+rVV10 force constants by finite differences in our DFT code, 2 runs (268 to 271 atoms): 1,873 to 4,676 s each on 16 vCPUs (AMD EPYC, Intel Xeon).", "r²SCAN+rVV10 force constants by finite differences in our DFT code (3 atoms): 46 s on 8 vCPUs (AMD EPYC)."]}